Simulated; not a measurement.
{"formula": "Ti3PdAl4", "space_group": "P4/mmm", "property": "Bader charges", "method": {"name": "r²SCAN, with Bader's analysis of the density", "program": "our DFT code", "known_error": "In our tests on over 100 crystals, our DFT code's and VASP's mean charges of an element differed by 0.01 e in the median, and by about 0.3 e at most, in perchlorates, where our DFT code's match a calculation with all the electrons."}, "notes": ["Sites are numbered by element in the order of the structure's list, and are given only where an element's atoms differ by 0.05 e or more.", "A Bader charge is not an oxidation state: in a salt it's usually smaller, and in an alloy it also counts how the atoms share the space.", "Our own script averages the atoms' charges, and gives any maximum of the density on a bond between two like atoms of a non-metal or metalloid to those atoms.", "Electrons between the atoms, as in an electride, count as an atom's unless the density has a maximum there."], "structure": {"cell": {"a": 2.857, "c": 15.314}, "sites": [["Ti", "1a", 0, 0, 0], ["Ti", "2g", 0, 0, 0.2624], ["Pd", "1b", 0, 0, 0.5], ["Al", "2h", 0.5, 0.5, 0.1306], ["Al", "2h", 0.5, 0.5, 0.3894]], "relaxed_in": "r²SCAN", "starting_structure": "a calculated one from the Alexandria database"}, "values": {"mean_charges_e": {"Ti": 0.77, "Pd": -1.79, "Al": -0.13}, "charges_of_unlike_sites_e": {"Al1": -0.77, "Al2": 0.52}, "mean_basin_volumes_Å3": {"Ti": 13.1, "Pd": 21.4, "Al": 16.1}}, "ground_state": {"method": "r²SCAN", "program": "our DFT code", "energy_above_hull_meV_per_atom": 19, "magnetic_order": "none"}, "run_times": {"this_property": ["Our DFT code, r²SCAN single point with Bader charges (8 atoms, 864 k-points): 16 s on 4 vCPUs (AMD EPYC)."]}}